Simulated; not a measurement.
{"formula": "Ba2PdZrO6", "space_group": "Fm-3m", "property": "electronic permittivity and Born charges", "method": {"name": "HSE06 perturbation theory, with the ions held, on the structure from r²SCAN", "program": "dft", "known_error": "In our tests of HSE06 on 19 crystals without moments, the electronic permittivity was typically 2% from the measured one, and at worst 35% too low."}, "notes": ["The indices and the reflectance, at normal incidence, hold well below the gap and above the vibrations, and the polarisability is by Clausius and Mossotti's relation.", "Tensors have x along a and y in the plane of a and b, and a Born tensor is that of the atom at its site's listed position, with a row for each direction of the field.", "The structure's stability wasn't tested in HSE06.", "The remaining notes are on the crystal's structure and ground state.", "In our tests on compounds of Rh, Ir, Pd, Pt or Au with oxygen or a halogen, the gap in r²SCAN was typically 30 to 50% narrower than HSE06's, which may itself be too wide."], "caution": "Some of these results are doubtful; see the notes after them.", "values": {"electronic_permittivity": 5.73, "refractive_index": 2.39, "principal_refractive_indices": [2.394, 2.394, 2.394], "birefringence": 0.0, "reflectance_below_the_gap": 0.169, "electronic_polarisability_Å3_per_formula_unit": 20.1, "electronic_permittivity_tensor": [[5.73, 0, 0], [0, 5.73, 0], [0, 0, 5.73]], "born_charges_e": [{"site": "Ba", "mean": 2.75}, {"site": "Pd", "mean": 3.92}, {"site": "Zr", "mean": 7.49}, {"site": "O", "mean": -2.82, "tensor": [[-5.18, 0, 0], [0, -1.64, 0], [0, 0, -1.64]]}]}, "structure": {"cell": {"a": 8.191}, "sites": [["Ba", "8c", 0.25, 0.25, 0.25], ["Pd", "4a", 0, 0, 0], ["Zr", "4b", 0.5, 0.5, 0.5], ["O", "24e", 0.2458, 0, 0]], "relaxed_in": "r²SCAN", "starting_structure": "a calculated one from the Alexandria database"}, "ground_state": {"method": "r²SCAN", "program": "dft", "energy_above_hull_meV_per_atom": 9, "magnetic_order": "none"}, "notes_on_the_results": {"notes": ["Where the gap without exact exchange is narrow or closed, as it is here, HSE06's electronic permittivity can be far off."]}, "run_times": {"this_property": ["HSE06 single point (10 atoms, 4×4×4 k-mesh): 10 s on 16 vCPUs (AMD EPYC).", "HSE06 DFPT permittivity and Born charges with their ground state (10 atoms, 4×4×4 k-mesh, further k-points of its own for the field's response): 55 s on 16 vCPUs (AMD EPYC).", "Together these used 17 vCPU-minutes."]}}